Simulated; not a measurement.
{"material": "monolayer MoSSe (Se side down) on Co(10-10)", "family": "contacts to monolayer semiconductors", "design": {"channel": "Se-down-MoSSe", "contact": "Co", "face": "(10-10)"}, "system": "monolayer MoSSe (Se side down) on Co(10-10)", "channel": "MoSSe (Se side down)", "contact": "Co", "contact_structure": "hcp", "contact_face": "(10-10)", "method": "One unstrained sheet on a slab of the contact, relaxed in r²SCAN+rVV10 by our DFT code, with 0.1 eV of Gaussian smearing, from a structure that the learned potential PET-MAD had chosen and relaxed. The free sheet's HSE06 band edges, with spin–orbit shifts from r²SCAN in VASP, are placed by the electrostatic potential at the sheet's innermost atoms. The values are the cells' weighted mean.", "check_against_measurements": {"summary": "Against published spectra of 18 monolayers on clean conductors (such as those of Bruix et al.), hole barriers were 0.20 eV off (root mean square, and 0.64 at worst), and the change from one channel to another 0.13 eV off, while three monolayer transistors' electron barriers (Xing et al. and Liu et al.) were 0.16 to 0.63 eV under the calculated ones. The change from one contact to another is much less sure: in those spectra it was 0.23 eV off, no better than predicting no change (0.20), and in devices, mostly of thicker flakes that were calculated as one sheet, it was 0.34 eV off against 0.42, a gain that rests on one laboratory's series, with only 5 of 14 large calculated changes measured at half their size or more. One more measured contact gave no result, as its relaxation didn't settle. A later comparison, with one spectrum each of MoSSe, WSSe, PtTe₂, phosphorene, arsenene and PbI₂ (such as that of Sakano et al.), was worse: their hole barriers were 0.38 eV off (0.73 for phosphorene), and a change of channel 0.41 eV, against 0.73 for predicting none. Beyond those, only the dichalcogenides of Mo and W, PtSe₂, InSe and GaSe were compared. The other properties, the metallic compounds and most of the other contacts weren't.", "properties": {"electron barrier": {"bar": "missed, with an error of 0.23 eV in a change of contact in spectra, against 0.20 for predicting no change, though it met the bar in devices and, over all the spectra, for a change of channel", "least_change_taken_as_resolved": "0.45 eV"}, "hole barrier": {"bar": "missed, with an error of 0.23 eV in a change of contact in spectra, against 0.20 for predicting no change, though it met the bar in devices and, over all the spectra, for a change of channel", "least_change_taken_as_resolved": "0.45 eV"}}, "failed": {"a barrier's change between two contacts, against spectra": "an error in a change of 0.23 eV, against a bar of 0.40 and 0.20 for predicting no change, though it beat that against devices"}}, "limits": "This is an ideal, clean and static contact to an undoped sheet, unlike a metal that is evaporated straight onto one. The free sheet's edges are moved rigidly, which leaves out the contact's screening of the gap and the mixing of their states. Barriers read from transistors can be far lower. Only pure Fe, Co and Ni have spin, and no charge density wave is looked for, though a contact's free top layer can relax into one. The sheet can shift one thin slab's work function by up to about 0.3 eV.", "notes": ["its edges are moved with the potential at its middle, so once carriers enter a band that lies on one side, the barriers can be off by about 0.3 eV"], "caution": "Some of these results are doubtful; see the notes after them.", "definitions": "The electron barrier is the sheet's conduction edge less the Fermi level, and the hole barrier the Fermi level less its valence edge. The spacing is between the two facing planes of atoms. The work of separation parts the two without letting either relax.", "free_sheet": {"structure": "Janus 2H", "lattice_A": [3.237, 3.237], "ionisation_energy_eV": 5.588, "electron_affinity_eV": 3.641}, "values": {"electron_barrier_eV": 0.795, "hole_barrier_eV": 1.152, "work_function_of_slab_underside_eV": 4.828, "vacuum_level_change_on_adding_sheet_eV": 0.302, "rigid_work_of_separation_J_per_m2": 1.098, "spacing_between_outer_planes_A": 2.225}, "cells": [{"contact_thickness": "8 planes", "contact_strains": [0.0236, -0.0014], "area_A2": 90.72, "weight": 0.5, "values": {"electron_barrier_eV": 0.792, "hole_barrier_eV": 1.156, "work_function_of_slab_underside_eV": 4.856, "vacuum_level_change_on_adding_sheet_eV": 0.27, "rigid_work_of_separation_J_per_m2": 1.089, "spacing_between_outer_planes_A": 2.226}, "largest_force_eV_per_A": 0.018, "structure_from_learned_potential": {"cell_A": [[-6.473, 0.0, 0.0], [-1.618, -14.015, 0.0], [0.0, 0.0, 25.926]], "symbols": ["Mo", "S", "Se", "Mo", "S", "Se", "Mo", "S", "Se", "Mo", "S", "Se", "Mo", "S", "Se", "Mo", "S", "Se", "Mo", "S", "Se", "Mo", "S", "Se", "Mo", "S", "Se", "Mo", "S", "Se", "Co", "Co", "Co", "Co", "Co", "Co", "Co", "Co", "Co", "Co", "Co", "Co", "Co", "Co", "Co", "Co", "Co", "Co", "Co", "Co", "Co", "Co", "Co", "Co", "Co", "Co", "Co", "Co", "Co", "Co", "Co", "Co", "Co", "Co", "Co", "Co", "Co", "Co", "Co", "Co", "Co", "Co", "Co", "Co", "Co", "Co", "Co", "Co", "Co", "Co", "Co", "Co", "Co", "Co", "Co", "Co", "Co", "Co", "Co", "Co", "Co", "Co", "Co", "Co", "Co", "Co", "Co", "Co", "Co", "Co", "Co", "Co"], "positions_A": [[-11.72, -20.044, 17.387], [-11.728, -18.163, 18.889], [-11.747, -18.228, 15.539], [-8.536, -20.1, 17.406], [-8.518, -18.175, 18.872], [-8.51, -18.25, 15.736], [-10.155, -17.25, 17.32], [-10.112, -15.352, 18.791], [-10.134, -15.414, 15.444], [-11.692, -14.452, 17.235], [-11.732, -12.594, 18.735], [-11.748, -12.586, 15.392], [-6.851, -17.291, 17.335], [-6.876, -15.352, 18.772], [-6.86, -15.442, 15.632], [-8.534, -14.453, 17.227], [-8.502, -12.604, 18.74], [-8.476, -12.574, 15.411], [-10.114, -11.672, 17.223], [-10.132, -9.873, 18.826], [-10.104, -9.75, 15.538], [-6.888, -11.674, 17.238], [-6.866, -9.844, 18.822], [-6.867, -9.746, 15.642], [-8.524, -8.873, 17.363], [-8.527, -7.026, 18.926], [-8.542, -7.02, 15.658], [-5.237, -8.863, 17.322], [-5.256, -7.011, 18.897], [-5.268, -6.938, 15.727], [-1.032, -9.308, 13.519], [-3.597, -12.453, 13.603], [-0.505, -4.636, 13.534], [-2.995, -7.715, 13.601], [-5.593, -10.876, 13.568], [0.021, -0.01, 13.573], [-2.544, -3.134, 13.668], [-5.074, -6.281, 13.559], [-4.548, -1.602, 13.507], [-1.36, -11.664, 13.024], [-2.249, -0.804, 13.092], [-0.807, -6.981, 13.008], [-3.328, -10.077, 13.123], [-5.834, -13.245, 13.056], [-0.296, -2.332, 12.985], [-2.786, -5.433, 13.013], [-5.276, -8.567, 12.979], [-4.751, -3.928, 13.026], [-6.563, -10.122, 11.592], [-2.607, -13.236, 11.592], [-6.024, -5.45, 11.592], [-2.068, -8.565, 11.592], [-4.585, -11.679, 11.592], [-5.484, -0.779, 11.592], [-1.528, -3.893, 11.592], [-4.046, -7.008, 11.592], [-3.506, -2.336, 11.592], [-6.833, -12.458, 10.987], [-1.259, -1.557, 10.987], [-6.294, -7.786, 10.987], [-2.338, -10.901, 10.987], [-4.855, -14.015, 10.987], [-5.754, -3.114, 10.987], [-1.798, -6.229, 10.987], [-4.316, -9.343, 10.987], [-3.776, -4.672, 10.987], [-5.574, -10.901, 9.539], [-1.618, -14.015, 9.539], [-5.035, -6.229, 9.539], [-1.079, -9.343, 9.539], [-3.596, -12.458, 9.539], [-4.495, -1.557, 9.539], [-0.539, -4.672, 9.539], [-3.057, -7.786, 9.539], [-2.517, -3.114, 9.539], [-5.844, -13.236, 8.944], [-0.27, -2.336, 8.944], [-5.304, -8.565, 8.944], [-1.349, -11.679, 8.944], [-2.248, -0.779, 8.944], [-4.765, -3.893, 8.944], [-0.809, -7.008, 8.944], [-3.327, -10.122, 8.944], [-2.787, -5.45, 8.944], [-4.585, -11.679, 7.482], [-5.484, -0.779, 7.482], [-4.046, -7.008, 7.482], [-6.563, -10.122, 7.482], [-2.607, -13.236, 7.482], [-3.506, -2.336, 7.482], [-6.024, -5.45, 7.482], [-2.068, -8.565, 7.482], [-1.528, -3.893, 7.482], [-4.855, -14.015, 7.0], [-5.754, -3.114, 7.0], [-4.316, -9.343, 7.0], [-6.833, -12.458, 7.0], [-1.259, -1.557, 7.0], [-3.776, -4.672, 7.0], [-6.294, -7.786, 7.0], [-2.338, -10.901, 7.0], [-1.798, -6.229, 7.0]]}, "structure_after_dft": {"cell_A": [[-6.473, 0.0, 0.0], [-1.618, -14.015, 0.0], [0.0, 0.0, 25.926]], "symbols": ["Mo", "S", "Se", "Mo", "S", "Se", "Mo", "S", "Se", "Mo", "S", "Se", "Mo", "S", "Se", "Mo", "S", "Se", "Mo", "S", "Se", "Mo", "S", "Se", "Mo", "S", "Se", "Mo", "S", "Se", "Co", "Co", "Co", "Co", "Co", "Co", "Co", "Co", "Co", "Co", "Co", "Co", "Co", "Co", "Co", "Co", "Co", "Co", "Co", "Co", "Co", "Co", "Co", "Co", "Co", "Co", "Co", "Co", "Co", "Co", "Co", "Co", "Co", "Co", "Co", "Co", "Co", "Co", "Co", "Co", "Co", "Co", "Co", "Co", "Co", "Co", "Co", "Co", "Co", "Co", "Co", "Co", "Co", "Co", "Co", "Co", "Co", "Co", "Co", "Co", "Co", "Co", "Co", "Co", "Co", "Co", "Co", "Co", "Co", "Co", "Co", "Co"], "positions_A": [[-11.732, -20.044, 17.629], [-11.72, -18.166, 19.137], [-11.718, -18.192, 15.884], [-8.521, -20.074, 17.632], [-8.492, -18.178, 19.125], [-8.493, -18.225, 15.924], [-10.114, -17.243, 17.597], [-10.1, -15.349, 19.075], [-10.118, -15.412, 15.815], [-11.701, -14.44, 17.532], [-11.724, -12.566, 19.03], [-11.71, -12.568, 15.757], [-6.853, -17.267, 17.598], [-6.863, -15.351, 19.055], [-6.838, -15.432, 15.851], [-8.5, -14.458, 17.518], [-8.491, -12.582, 19.018], [-8.487, -12.594, 15.763], [-10.112, -11.628, 17.517], [-10.14, -9.815, 19.098], [-10.117, -9.736, 15.832], [-6.872, -11.654, 17.509], [-6.88, -9.815, 19.071], [-6.906, -9.733, 15.857], [-8.533, -8.849, 17.612], [-8.518, -6.996, 19.152], [-8.538, -6.987, 15.911], [-5.256, -8.843, 17.572], [-5.266, -6.994, 19.128], [-5.27, -6.933, 15.918], [-1.0, -9.351, 13.597], [-3.608, -12.483, 13.66], [-0.531, -4.642, 13.619], [-2.986, -7.755, 13.653], [-5.558, -10.922, 13.597], [-0.009, 0.04, 13.61], [-2.588, -3.129, 13.665], [-5.047, -6.263, 13.633], [-4.575, -1.566, 13.591], [-1.371, -11.662, 12.969], [-2.266, -0.809, 13.03], [-0.79, -7.0, 12.98], [-3.319, -10.092, 13.061], [-5.851, -13.245, 12.99], [-0.293, -2.355, 12.963], [-2.773, -5.451, 12.975], [-5.273, -8.549, 12.951], [-4.773, -3.923, 12.975], [-6.563, -10.122, 11.562], [-2.607, -13.236, 11.562], [-6.024, -5.45, 11.562], [-2.068, -8.565, 11.562], [-4.585, -11.679, 11.562], [-5.484, -0.779, 11.562], [-1.528, -3.893, 11.562], [-4.046, -7.008, 11.562], [-3.506, -2.336, 11.562], [-6.833, -12.458, 10.906], [-1.259, -1.557, 10.906], [-6.294, -7.786, 10.906], [-2.338, -10.901, 10.906], [-4.855, -14.015, 10.906], [-5.754, -3.114, 10.906], [-1.798, -6.229, 10.906], [-4.316, -9.343, 10.906], [-3.776, -4.672, 10.906], [-5.574, -10.901, 9.429], [-1.618, -14.015, 9.429], [-5.035, -6.229, 9.429], [-1.079, -9.343, 9.429], [-3.596, -12.458, 9.429], [-4.495, -1.557, 9.429], [-0.539, -4.672, 9.429], [-3.057, -7.786, 9.429], [-2.517, -3.114, 9.429], [-5.844, -13.236, 8.78], [-0.27, -2.336, 8.78], [-5.304, -8.565, 8.78], [-1.349, -11.679, 8.78], [-2.248, -0.779, 8.78], [-4.765, -3.893, 8.78], [-0.809, -7.008, 8.78], [-3.327, -10.122, 8.78], [-2.787, -5.45, 8.78], [-4.585, -11.679, 7.323], [-5.484, -0.779, 7.323], [-4.046, -7.008, 7.323], [-6.563, -10.122, 7.323], [-2.607, -13.236, 7.323], [-3.506, -2.336, 7.323], [-6.024, -5.45, 7.323], [-2.068, -8.565, 7.323], [-1.528, -3.893, 7.323], [-4.855, -14.015, 6.759], [-5.754, -3.114, 6.759], [-4.316, -9.343, 6.759], [-6.833, -12.458, 6.759], [-1.259, -1.557, 6.759], [-3.776, -4.672, 6.759], [-6.294, -7.786, 6.759], [-2.338, -10.901, 6.759], [-1.798, -6.229, 6.759]]}}, {"contact_thickness": "10 planes", "contact_strains": [0.0236, -0.0014], "area_A2": 90.72, "weight": 0.5, "values": {"electron_barrier_eV": 0.799, "hole_barrier_eV": 1.148, "work_function_of_slab_underside_eV": 4.801, "vacuum_level_change_on_adding_sheet_eV": 0.334, "rigid_work_of_separation_J_per_m2": 1.106, "spacing_between_outer_planes_A": 2.224}, "largest_force_eV_per_A": 0.036, "structure_from_learned_potential": {"cell_A": [[-6.473, 0.0, 0.0], [-1.618, -14.015, 0.0], [0.0, 0.0, 27.993]], "symbols": ["Mo", "S", "Se", "Mo", "S", "Se", "Mo", "S", "Se", "Mo", "S", "Se", "Mo", "S", "Se", "Mo", "S", "Se", "Mo", "S", "Se", "Mo", "S", "Se", "Mo", "S", "Se", "Mo", "S", "Se", "Co", "Co", "Co", "Co", "Co", "Co", "Co", "Co", "Co", "Co", "Co", "Co", "Co", "Co", "Co", "Co", "Co", "Co", "Co", "Co", "Co", "Co", "Co", "Co", "Co", "Co", "Co", "Co", "Co", "Co", "Co", "Co", "Co", "Co", "Co", "Co", "Co", "Co", "Co", "Co", "Co", "Co", "Co", "Co", "Co", "Co", "Co", "Co", "Co", "Co", "Co", "Co", "Co", "Co", "Co", "Co", "Co", "Co", "Co", "Co", "Co", "Co", "Co", "Co", "Co", "Co", "Co", "Co", "Co", "Co", "Co", "Co", "Co", "Co", "Co", "Co", "Co", "Co", "Co", "Co", "Co", "Co", "Co", "Co", "Co", "Co", "Co", "Co", "Co", "Co"], "positions_A": [[-11.724, -20.056, 19.455], [-11.731, -18.174, 20.958], [-11.748, -18.237, 17.609], [-8.539, -20.11, 19.474], [-8.521, -18.186, 20.94], [-8.512, -18.26, 17.805], [-10.158, -17.26, 19.389], [-10.116, -15.363, 20.86], [-10.137, -15.425, 17.51], [-11.695, -14.463, 19.303], [-11.736, -12.605, 20.802], [-11.752, -12.597, 17.459], [-6.854, -17.302, 19.404], [-6.879, -15.362, 20.841], [-6.864, -15.453, 17.702], [-8.539, -14.466, 19.297], [-8.506, -12.615, 20.808], [-8.48, -12.589, 17.485], [-10.12, -11.682, 19.29], [-10.135, -9.884, 20.893], [-10.108, -9.761, 17.603], [-6.891, -11.685, 19.305], [-6.87, -9.855, 20.889], [-6.87, -9.757, 17.708], [-8.528, -8.885, 19.43], [-8.53, -7.037, 20.993], [-8.545, -7.03, 17.728], [-5.239, -8.874, 19.388], [-5.259, -7.022, 20.965], [-5.27, -6.948, 17.794], [-1.034, -9.31, 15.586], [-3.596, -12.455, 15.67], [-0.505, -4.637, 15.6], [-2.993, -7.714, 15.666], [-5.594, -10.878, 15.635], [0.022, -0.008, 15.637], [-2.546, -3.136, 15.734], [-5.076, -6.284, 15.627], [-4.548, -1.604, 15.575], [-1.36, -11.665, 15.076], [-2.249, -0.804, 15.147], [-0.806, -6.984, 15.062], [-3.328, -10.079, 15.179], [-5.833, -13.245, 15.112], [-0.295, -2.332, 15.041], [-2.787, -5.434, 15.067], [-5.277, -8.569, 15.036], [-4.752, -3.928, 15.079], [-6.563, -10.122, 13.668], [-2.607, -13.236, 13.668], [-6.024, -5.45, 13.668], [-2.068, -8.565, 13.668], [-4.585, -11.679, 13.668], [-5.484, -0.779, 13.668], [-1.528, -3.893, 13.668], [-4.046, -7.008, 13.668], [-3.506, -2.336, 13.668], [-6.833, -12.458, 13.046], [-1.259, -1.557, 13.046], [-6.294, -7.786, 13.046], [-2.338, -10.901, 13.046], [-4.855, -14.015, 13.046], [-5.754, -3.114, 13.046], [-1.798, -6.229, 13.046], [-4.316, -9.343, 13.046], [-3.776, -4.672, 13.046], [-5.574, -10.901, 11.602], [-1.618, -14.015, 11.602], [-5.035, -6.229, 11.602], [-1.079, -9.343, 11.602], [-3.596, -12.458, 11.602], [-4.495, -1.557, 11.602], [-0.539, -4.672, 11.602], [-3.057, -7.786, 11.602], [-2.517, -3.114, 11.602], [-5.844, -13.236, 10.985], [-0.27, -2.336, 10.985], [-5.304, -8.565, 10.985], [-1.349, -11.679, 10.985], [-2.248, -0.779, 10.985], [-4.765, -3.893, 10.985], [-0.809, -7.008, 10.985], [-3.327, -10.122, 10.985], [-2.787, -5.45, 10.985], [-4.585, -11.679, 9.551], [-5.484, -0.779, 9.551], [-4.046, -7.008, 9.551], [-6.563, -10.122, 9.551], [-2.607, -13.236, 9.551], [-3.506, -2.336, 9.551], [-6.024, -5.45, 9.551], [-2.068, -8.565, 9.551], [-1.528, -3.893, 9.551], [-4.855, -14.015, 8.935], [-5.754, -3.114, 8.935], [-4.316, -9.343, 8.935], [-6.833, -12.458, 8.935], [-1.259, -1.557, 8.935], [-3.776, -4.672, 8.935], [-6.294, -7.786, 8.935], [-2.338, -10.901, 8.935], [-1.798, -6.229, 8.935], [-3.596, -12.458, 7.492], [-4.495, -1.557, 7.492], [-3.057, -7.786, 7.492], [-5.574, -10.901, 7.492], [-1.618, -14.015, 7.492], [-2.517, -3.114, 7.492], [-5.035, -6.229, 7.492], [-1.079, -9.343, 7.492], [-0.539, -4.672, 7.492], [-2.248, -0.779, 7.0], [-4.765, -3.893, 7.0], [-3.327, -10.122, 7.0], [-5.844, -13.236, 7.0], [-0.27, -2.336, 7.0], [-2.787, -5.45, 7.0], [-5.304, -8.565, 7.0], [-1.349, -11.679, 7.0], [-0.809, -7.008, 7.0]]}, "structure_after_dft": {"cell_A": [[-6.473, 0.0, 0.0], [-1.618, -14.015, 0.0], [0.0, 0.0, 27.993]], "symbols": ["Mo", "S", "Se", "Mo", "S", "Se", "Mo", "S", "Se", "Mo", "S", "Se", "Mo", "S", "Se", "Mo", "S", "Se", "Mo", "S", "Se", "Mo", "S", "Se", "Mo", "S", "Se", "Mo", "S", "Se", "Co", "Co", "Co", "Co", "Co", "Co", "Co", "Co", "Co", "Co", "Co", "Co", "Co", "Co", "Co", "Co", "Co", "Co", "Co", "Co", "Co", "Co", "Co", "Co", "Co", "Co", "Co", "Co", "Co", "Co", "Co", "Co", "Co", "Co", "Co", "Co", "Co", "Co", "Co", "Co", "Co", "Co", "Co", "Co", "Co", "Co", "Co", "Co", "Co", "Co", "Co", "Co", "Co", "Co", "Co", "Co", "Co", "Co", "Co", "Co", "Co", "Co", "Co", "Co", "Co", "Co", "Co", "Co", "Co", "Co", "Co", "Co", "Co", "Co", "Co", "Co", "Co", "Co", "Co", "Co", "Co", "Co", "Co", "Co", "Co", "Co", "Co", "Co", "Co", "Co"], "positions_A": [[-11.738, -20.055, 19.728], [-11.726, -18.178, 21.237], [-11.724, -18.202, 17.986], [-8.525, -20.086, 19.73], [-8.498, -18.19, 21.223], [-8.499, -18.236, 18.024], [-10.121, -17.254, 19.697], [-10.106, -15.362, 21.176], [-10.123, -15.424, 17.908], [-11.701, -14.449, 19.629], [-11.729, -12.578, 21.13], [-11.716, -12.577, 17.853], [-6.858, -17.278, 19.696], [-6.867, -15.361, 21.151], [-6.844, -15.44, 17.952], [-8.51, -14.469, 19.617], [-8.497, -12.594, 21.118], [-8.493, -12.607, 17.864], [-10.118, -11.642, 19.616], [-10.144, -9.826, 21.194], [-10.122, -9.749, 17.931], [-6.878, -11.665, 19.609], [-6.884, -9.826, 21.169], [-6.907, -9.747, 17.954], [-8.535, -8.86, 19.709], [-8.523, -7.009, 21.25], [-8.542, -6.998, 18.009], [-5.261, -8.853, 19.67], [-5.271, -7.006, 21.227], [-5.274, -6.945, 18.016], [-0.999, -9.349, 15.696], [-3.608, -12.484, 15.759], [-0.531, -4.642, 15.718], [-2.984, -7.754, 15.752], [-5.56, -10.925, 15.704], [-0.007, 0.042, 15.714], [-2.589, -3.128, 15.765], [-5.047, -6.264, 15.732], [-4.576, -1.568, 15.692], [-1.373, -11.659, 15.064], [-2.267, -0.81, 15.126], [-0.788, -7.0, 15.077], [-3.32, -10.092, 15.166], [-5.852, -13.246, 15.086], [-0.293, -2.356, 15.062], [-2.774, -5.451, 15.075], [-5.273, -8.548, 15.05], [-4.774, -3.924, 15.072], [-6.563, -10.122, 13.66], [-2.607, -13.236, 13.66], [-6.024, -5.45, 13.66], [-2.068, -8.565, 13.66], [-4.585, -11.679, 13.66], [-5.484, -0.779, 13.66], [-1.528, -3.893, 13.66], [-4.046, -7.008, 13.66], [-3.506, -2.336, 13.66], [-6.833, -12.458, 12.996], [-1.259, -1.557, 12.996], [-6.294, -7.786, 12.996], [-2.338, -10.901, 12.996], [-4.855, -14.015, 12.996], [-5.754, -3.114, 12.996], [-1.798, -6.229, 12.996], [-4.316, -9.343, 12.996], [-3.776, -4.672, 12.996], [-5.574, -10.901, 11.534], [-1.618, -14.015, 11.534], [-5.035, -6.229, 11.534], [-1.079, -9.343, 11.534], [-3.596, -12.458, 11.534], [-4.495, -1.557, 11.534], [-0.539, -4.672, 11.534], [-3.057, -7.786, 11.534], [-2.517, -3.114, 11.534], [-5.844, -13.236, 10.886], [-0.27, -2.336, 10.886], [-5.304, -8.565, 10.886], [-1.349, -11.679, 10.886], [-2.248, -0.779, 10.886], [-4.765, -3.893, 10.886], [-0.809, -7.008, 10.886], [-3.327, -10.122, 10.886], [-2.787, -5.45, 10.886], [-4.585, -11.679, 9.414], [-5.484, -0.779, 9.414], [-4.046, -7.008, 9.414], [-6.563, -10.122, 9.414], [-2.607, -13.236, 9.414], [-3.506, -2.336, 9.414], [-6.024, -5.45, 9.414], [-2.068, -8.565, 9.414], [-1.528, -3.893, 9.414], [-4.855, -14.015, 8.766], [-5.754, -3.114, 8.766], [-4.316, -9.343, 8.766], [-6.833, -12.458, 8.766], [-1.259, -1.557, 8.766], [-3.776, -4.672, 8.766], [-6.294, -7.786, 8.766], [-2.338, -10.901, 8.766], [-1.798, -6.229, 8.766], [-3.596, -12.458, 7.306], [-4.495, -1.557, 7.306], [-3.057, -7.786, 7.306], [-5.574, -10.901, 7.306], [-1.618, -14.015, 7.306], [-2.517, -3.114, 7.306], [-5.035, -6.229, 7.306], [-1.079, -9.343, 7.306], [-0.539, -4.672, 7.306], [-2.248, -0.779, 6.746], [-4.765, -3.893, 6.746], [-3.327, -10.122, 6.746], [-5.844, -13.236, 6.746], [-0.27, -2.336, 6.746], [-2.787, -5.45, 6.746], [-5.304, -8.565, 6.746], [-1.349, -11.679, 6.746], [-0.809, -7.008, 6.746]]}}], "notes_on_the_results": {"notes": ["the sheet is polar, so its ionisation energy and affinity are those of the side that faces the contact; on the free sheet's far side the vacuum level differs from that side's by +0.74 eV, in r²SCAN", "the sheet is chemically bound, by over 1 J/m², so mixed states may lie in its gap, and the barriers only say where the free sheet's edges would lie"]}, "run_times": ["starting structure from the learned potential PET-MAD, 2 runs (102 to 120 atoms): 85 to 105 s each on 16 vCPUs (AMD EPYC).", "r²SCAN+rVV10 relaxation in our DFT code, 2 runs (102 to 120 atoms): 3,687 to 3,701 s each on 60 vCPUs (Intel Xeon).", "r²SCAN+rVV10 single point in our DFT code, 2 runs (102 to 120 atoms): 2,211 to 9,582 s each on 60 vCPUs (AMD EPYC, Intel Xeon).", "r²SCAN+rVV10 single points on the whole and its two parts in our DFT code, 2 runs (102 to 120 atoms): 1,565 to 2,111 s each on 60 vCPUs (Intel Xeon)."]}